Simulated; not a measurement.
{"fragment": "N2O", "formula": "N2O", "covered_by": "C2H5*, 5 in the cell, or 4.9 a nm²", "face": "Ru(0001)", "about": "Part of a network of reactions for the thermal atomic layer deposition of Ru on itself. The slab was cut from the crystal at rev-vdW-DF2's lattice (a = 2.711, c = 4.276 Å), and is 6.4 Å thick, with its lowest 50% of atoms held. In rev-vdW-DF2's tests of this slab with Cl, CO and an adatom, a finer k-mesh than the energies' moved an energy of adsorption by up to 0.01 eV (0.5%), a wider cell (where the site was the same) by 0.01 eV (0.6%), and more held layers by 0.07 eV (3.3%), where the percentages are of those energies' mean size.", "method": "Plane-wave PAW DFT in our DFT code. rev-vdW-DF2 made the structures and vibrations, from starts that learned potentials proposed, and r²SCAN+rVV10, optB88-vdW and RPBE are single points on those structures. optB88-vdW is close kin to rev-vdW-DF2, so their agreement shows little. RPBE has no dispersion, so it binds large fragments too weakly, to the slab and to each other. A star marks what is adsorbed. Energies are electronic, with no zero-point energy unless they say so. PET-MAD ran with D3 dispersion. The slab is Ru64, with its lowest 32 atoms held, in a cell of 1.02 nm² by 25 Å, with a dipole correction. Its k-mesh is 2×2 shifted for structures and 3×3 shifted for energies, which are extrapolated from a Gaussian smearing of 0.2 eV. Each energy had a search for lower electronic states. rev-vdW-DF2's also tested for a magnet, and the other methods have spin only where it found one. In a bond or a structure the slab's atoms are marked (s) and the layer's (l), and z is from the slab's highest atom under the layer alone. Atoms count as bonded within 1.22 times the sum of their covalent radii plus 0.1 Å, and hollows of different stacking aren't told apart. Wavenumbers are with the slab held still, so by the reduced mass the stretch of a bond to one of its atoms is too low, by up to about half where that atom is much the lighter. The layer is held still too, so the stretch of a heavy atom's bond to one of its light atoms can be several times too low. The layer's copies are spectators, and whatever the equation names is added to them. Every structure has that same count, which stay whole on the slab but are arranged anew, and its energy is taken against the layer alone, as its own search arranged it, which needn't be the lowest way. What is added can squeeze the spectators into the rest of a small cell, which can cost more than on a wide face at this coverage. Only a metal atom that is added, bare or in a complex, may bond to spectators, and not if one of its ligands is their like. Any other bond to one counts as another species, and so as another step. Whether such a layer would form, or last at a process's temperature, isn't tested here.", "the_layer_alone_in_rev-vdW-DF2": {"copies_by_their_bonds": {"C to 3 Ru; H to 1 Ru": 2, "C to 2 Ru": 1, "C to 3 Ru; H to 1 Ru (×2)": 1, "C to 1 Ru": 1}}, "known_errors": ["Against 9 binding energies of H, O and small molecules on Ru, Rh and Ir, derived from measurements, the mean absolute error was 0.33 eV (29% of the mean size) in rev-vdW-DF2, 0.49 (43%) in r²SCAN+rVV10, 0.33 (29%) in optB88-vdW and 0.29 (25%) in RPBE. In rev-vdW-DF2, all of them were too strong. RPBE's error is mostly that of NH₃ and two alkanes, which it binds too weakly or not at all. In rev-vdW-DF2, 7 differences between them of over 0.2 eV (0.61 on average) were 25% off, and 100% had the right sign. So rev-vdW-DF2 missed our pass mark (0.2 eV and 25%, with differences under 50% off and 85% right in sign). Trends between faces are barely tested. No measured case had a halogen, a precursor or a large ligand, or was on Mo or a compound.", "That check is of clean faces. Among spectators only two values were checked, water's binding among O on Ru and CO's barrier to burning among O on Rh (with 0.44 of a layer, against the measured 0.5), and the mean absolute error was 0.18 eV (20% of the mean size) in rev-vdW-DF2, 0.33 (37%) in r²SCAN+rVV10, 0.18 (21%) in optB88-vdW and 0.27 (30%) in RPBE. These are too few for a pass.", "A lower arrangement may exist. A fragment that is no step's reactant has seldom had such a start.", "Of 161 random states and tops on covered faces, a search twice as long from another seed found one lower by over 0.1 eV for 29 (18%), by 1.12 eV at most, and only a higher one for 25. It found one for 1 of the 2 that had none.", "In 14 random cases with no spin in the narrower cells, VASP's r²SCAN+rVV10 gave the saddles' heights over their two ends within 0.008 eV of this program's on average (1.0% of their mean size), and 0.04 eV at worst."], "search": "The learned potential PET-MAD relaxed 56 starts, and then 32 changes to the lowest. The starts brought the free molecule down onto the layer or into a hole in it, or took its poses from the clean face, so a lower form may lie behind a barrier. Another learned potential relaxed the lowest again. DFT relaxed 7 of the proposed structures.", "reaction": "N2O(g) → N2O*", "its_energy_eV": {"covered": {"rev-vdW-DF2": -1.25, "r²SCAN+rVV10": -1.5, "optB88-vdW": -1.27, "RPBE": 0.12, "range": "1.62 eV, 157% of their mean size (0.25 eV without RPBE)", "signs": "differ, but only by RPBE's"}, "clean": {"rev-vdW-DF2": -1.25, "r²SCAN+rVV10": -1.47, "optB88-vdW": -1.22, "RPBE": -0.2}}, "rise_from_the_clean_face_eV": {"rev-vdW-DF2": 0.0, "r²SCAN+rVV10": -0.03, "optB88-vdW": -0.06, "RPBE": 0.32, "range": "0.38 eV, 371% of their mean size (0.06 eV without RPBE)", "signs": "differ, but only by RPBE's"}, "in_rev-vdW-DF2": {"bonded": "N to 3 Ru; N to 1 Ru; O to 1 Ru", "bonded_on_the_clean_face": "N to 3 Ru; N to 1 Ru; O to 1 Ru", "bonds_to_the_slab_Å": {"N1–Ru(s)": [1.98, 2.05, 2.1], "N2–Ru(s)": [2.14], "O3–Ru(s)": [2.11]}, "own_bonds_Å": {"N1–N2": 1.38, "N2–O3": 1.39}, "bader_charge_e": -1.28, "bader_charges_e": {"N1": -0.63, "N2": -0.03, "O3": -0.62}, "work_function_eV": {"the_layer_alone": 3.69, "with_it": 3.99}, "wavenumbers_cm-1": "183 205 317 356 453 485 682 702 857", "to_the_nearest_spectators_Å": ["N1–H(l) 2.59", "N2–H(l) 2.62", "O3–H(l) 3.01"], "structure_Å": "N1 0.00 0.00 1.22; N2 -0.33 1.13 1.94; O3 -1.70 1.32 1.97; Ru(s) -1.22 -0.85 -0.08; Ru(s) 1.59 -0.83 0.13; Ru(s) 0.18 1.56 -0.09; Ru(s) -2.49 1.51 0.03; H(l) -2.13 -1.15 2.15; H(l) 0.93 3.09 3.15; H(l) -3.90 3.29 2.60"}, "doubts": ["Some of these results are doubtful; see the notes after them."], "notes_on_the_results": {"doubts": ["In rev-vdW-DF2 2 of 5 starts of N2O* on the clean face didn't stay as they were. The lowest of those became N2* + O*, 2.79 eV below the given state, which may be short-lived."]}, "run_times": ["a search for a fragment's layers with the learned potential PET-MAD (141 atoms): 2,943 s on 16 vCPUs (AMD EPYC).", "anneals by molecular dynamics, and relaxations with a learned potential, and not DFT (99 atoms): 108 s on one shared H100.", "relaxations with a learned potential, and not DFT, 2 runs (99 to 102 atoms): 2 s each on one shared H100.", "rev-vdW-DF2 relaxation of a slab in our DFT code, 12 runs (99 to 102 atoms): 84 to 335 s each on 16 vCPUs (AMD EPYC, Intel Xeon).", "rev-vdW-DF2 single point on a slab in our DFT code, with a search for lower electronic states, 4 runs (99 to 102 atoms): 53 to 622 s each on 16 vCPUs (AMD EPYC, Intel Xeon).", "a search for a fragment's poses with the learned potential PET-MAD (67 atoms): 562 s on 16 vCPUs (AMD EPYC).", "a search for a fragment's poses among spectators with the learned potential PET-MAD (102 atoms): 1,192 s on 16 vCPUs (Intel Xeon).", "r²SCAN+rVV10 single point on a slab in our DFT code, with a search for lower electronic states, 3 runs (99 to 102 atoms): 129 to 574 s each on 16 vCPUs (AMD EPYC, Intel Xeon).", "optB88-vdW single point on a slab in our DFT code, with a search for lower electronic states, 3 runs (99 to 102 atoms): 46 to 157 s each on 16 vCPUs (AMD EPYC, Intel Xeon).", "RPBE single point on a slab in our DFT code, with a search for lower electronic states, 3 runs (99 to 102 atoms): 39 to 113 s each on 16 vCPUs (AMD EPYC, Intel Xeon).", "rev-vdW-DF2 force constants of an adsorbate by finite differences in our DFT code (102 atoms): 932 s on 16 vCPUs (Intel Xeon).", "rev-vdW-DF2 relaxation with a molecule's height held in our DFT code, with the learned potential PET-MAD choosing the steps, 2 runs (102 atoms): 278 to 388 s each on 16 vCPUs (Intel Xeon)."]}